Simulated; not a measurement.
{"film": "amorphous In–Ga–Sn oxide (In:Ga:Sn = 1:1:1)", "defect": "one H in an oxygen vacancy", "series": "Single H atoms in oxygen vacancies in amorphous In–Ga–Sn oxide (In:Ga:Sn = 1:1:1), from site to site", "method": "Plane-wave PAW DFT in our DFT code, at the one k-point (¼, ¼, ¼) and at the film's own fixed lattice. r²SCAN found the structures, with the middle of a smooth cutoff at 330 eV in the searches and then at 540 eV. HSE06, DD-PBE0 and HISS are single points at those structures, at 510 eV. DD-PBE0 has 1/ε∞ = 0.269 of exact exchange, by the film's calculated ε∞, and HISS is a double range-separated hybrid. An even number of electrons was relaxed without spin, and then tested for a lower magnetic state in r²SCAN, but in the hybrids only at saddles with a narrow gap. \"HSE06, relaxed\" is no single point, but has each structure converged again in HSE06. At each charge DFT relaxed starting structures about the site, and for a full shell that stayed there a learned potential proposed more. The lowest form at the site was taken, which needn't be the lowest in the cell. Where hops were searched, it then settled, step by step, into any lower minimum that it reaches with its electrons kept, either over less than 0.2 eV or, if that minimum is no hop away, by a way no higher than its lowest hop. Values are for the settled form unless they say otherwise. Only forms with the H on metal were searched, and a hydroxyl beside trapped electrons may lie lower, as one did by 1.1 eV in r²SCAN in a cell of amorphous SnO₂. Further electrons count as the defect's if a metal within 4.2 Å of the H has a good share of them, so their trap may be a new bond beside it. Some starts at −1 moved metals, an O or the H by 1 to 3 Å to make room for one, and how fast such a form arises is unknown. The learned potential followed up only the first round of those starts, and only where that gave a new or lower form. A formation energy has the Fermi level at the conduction edge, counts O from ½O₂ and H from ½H₂ at rest, and has Kumagai and Oba's correction for a charge's images. A level (q/q′) is the Fermi level at which those charges tie. Levels are counted from the same method's conduction edge in the perfect cell, with its atoms at rest, so a negative one is in the gap and a positive one in the band. That edge is at Γ, from a 2×2×2 mesh. Electrons that spread over more than a quarter of the atoms are the band's, and give no value. Atoms' shares and charges, lengths and harmonic wavenumbers are r²SCAN's. A free energy adds the ideal gas and three modes for each atom that comes or goes, and no other change in the film's vibrations or edges. To see whether the glass itself had relaxed, each full shell's form was undone, with any missing O put back in the best of up to 25 holes. A form one hop away wasn't, and may include such a gain. It's the end of one of the lowest few hops, and others may end lower. A metal counts as bonded to O and to H within 2.65 and 2.45 Å for In, 2.35 and 2.2 Å for Ga and 2.6 and 2.35 Å for Sn. A bond to O is broken or made if it passes that by 0.15 Å on both sides. Coordinates are in Å from the O, the vacant site, the H or the middle of two H.", "film's_making": "The film is modelled by 6 cubic and periodic cells of 152 atoms, with no surface and no hydrogen of their own. They're fully oxidised (In at +3, Ga at +3, Sn at +4), so no cation dopes them, and they have no carriers. A learned potential cooled each from a melt, at 30 K/ps from 1,900 to 700 K, at no pressure. Its cations began mixed at random, and cells so small can't show whether they would separate. r²SCAN relaxed the cells to zero pressure, though a cube keeps a shear stress, mostly of 1 to 2 GPa, and aged them: it put a vacancy (neutral, and +2) or a proton at each O, or a hydride beside each metal atom, relaxed, undid that and relaxed again, and kept forms that were over 0.04 eV lower with no O–O or metal–metal bond. A wider search can still find lower ones. A sputtered or ALD film isn't made so, and its structure may differ.", "known_errors": "A random sample of defects was repeated, across some tens of amorphous oxides of In or Sn with various other cations. At the same structures, 34 r²SCAN levels differed in VASP by 0.03 eV, and 70 formation energies by 0.05 (root mean squares; 2 and 4% of the gap). From each method's conduction edge, 136 levels lay on average 0.53 eV higher in r²SCAN than in the RPA with G₀W₀'s edge, and 0.38 higher in HSE06 (20 and 14% of G₀W₀'s gap). DD-PBE0's and HISS's differed from the RPA's by 2 and 4% of it (root mean squares), though their gaps are 19 and 23% wider. None of those was a one-electron level, or that of a hydroxyl's own search. The following tests are of the same methods in amorphous In–Ga–Zn oxides, and not in this film. At 34 sites r²SCAN's search was repeated with twice the effort and another seed. Of their 60 forms, 49 kept their energy within 0.05 eV. Seven came out lower, by up to 0.4 eV (about 30% of r²SCAN's gap), and four higher, by up to 0.75. Forms in five compositions were relaxed again in cells eight times as large, in r²SCAN at the lower cutoff and with no new search. Some bare vacancies then gave their electrons to the band, and fell by 0.4 to 1.5 eV (30% of r²SCAN's gap or more), so the small cell can hold forms that a film wouldn't. They were all three neutral ones whose filled level lay within 0.3 eV of the conduction edge, three of 13 from there to 0.7, and seven of nine at +1 within 0.6, but none of 13 deeper forms. With electrons kept at the defect, 39 levels moved by 0.05 eV (root mean square; 4% of that gap), and 81 formation energies by 0.06, but 20 others, in which more than five atoms move over 0.5 Å, by 0.18 (15%). Those tests were made before starts that rearrange the film were added at −1. With about twice the starts, that form's energy then stayed within 0.05 eV at 11 of 16 sites, fell at two, by up to 0.7 eV (about half of r²SCAN's gap), and rose at three, by up to 0.5. In cells eight times as large, 20 forms with two electrons trapped beside one H were relaxed again too. Five of the nine whose filled level lay over r²SCAN's conduction edge or within 0.3 eV of it gave them to the band, but none of 11 deeper ones. With their electrons kept, their levels moved by 0.05 eV (root mean square; 3% of r²SCAN's gap).", "lab_check": "Nothing that this method gives for defects in this film has been checked against measurements. Against six measured amorphous oxides with Sn or Mg, HSE06's gaps were on average 31% too narrow, and HISS's and DD-PBE0's 12 and 15% off (root mean squares). What follows is of the same method in oxides of In, Ga and Zn alone. We found no measured thermodynamic level or formation energy of this defect in an amorphous film, so those and their trends with composition are unchecked. In crystalline ZnO, r²SCAN makes H on an O site a shallow donor, as is observed. Five of hydrogen's harmonic wavenumbers in crystalline ZnO and In₂O₃ were 5.3% from measured ones in r²SCAN (root mean square, with the stretches' anharmonicity taken out), which just misses our bar of 5%. This defect's two were 8% low and 5% high. HSE06's gap of amorphous InGaZnO₄ is 21% under measured ones, and DD-PBE0's and HISS's are 8 to 9% over.", "cell": {"atoms": "In19 Ga19 Sn19 O95", "side_Å": 12.44, "film's_density_g/cm³": 6.24}, "site": "cell 5, site 114 (InGaSn), an O that was chosen at random, apart from its cell's others", "that_O_in_the_perfect_film": {"its_metals_(and_how_many_O_each_has)": "Ga at 1.85 Å (5 O), Sn at 2.05 Å (6 O), In at 2.09 Å (5 O)", "Bader_charge_e": -1.32, "electron's_potential_energy_over_the_mean_at_O_eV": -0.02, "atoms_within_3.5_Å_xyz": "O 0.00 0.00 0.00; Ga 0.29 -0.63 -1.72; Sn -1.31 -0.94 1.26; In 0.97 1.49 1.10; O -0.27 0.16 2.64; O -1.47 -0.51 -2.27; O -2.64 0.57 0.77; O 0.80 1.03 -2.50; O 0.30 -2.22 1.80; O -1.94 -2.24 -0.15; O 2.42 0.19 1.83; In -2.60 0.92 -1.33; O 2.22 -0.86 -2.01; O 2.21 2.38 -0.36; O 0.33 -2.50 -2.17; Ga 1.47 -1.10 2.79; Ga 2.57 1.12 -1.82"}, "cell's_gap_eV": {"r²SCAN": 1.36, "HSE06": 2.4, "DD-PBE0": 3.29, "HISS": 3.39, "HSE06, relaxed": 2.48}, "calculated_static_permittivity_in_the_correction": 13.7, "charges": [{"charge": "+1", "starting_structures": "28", "hydrogen_is": "H on metal", "hydrogen": [{"nearest_O_Å": 2.594, "its_metals": "Ga at 1.74 Å (4 O), In at 2.15 Å (4 O), Sn at 2.25 Å (5 O)", "Bader_charge_e": -0.52}], "from_the_chosen_site_Å": 0.24, "film's_change": {"furthest_move": "O by 0.19 Å"}, "atoms_within_3.5_Å_xyz": "H 0.00 0.00 0.00; Ga 0.12 -0.53 -1.65; In 0.80 1.63 1.16; Sn -1.59 -0.86 1.34; O -0.46 0.33 2.53; O -1.65 -0.40 -2.07; O 0.57 1.15 -2.39; O 0.08 -2.08 1.78; O 2.21 0.26 1.79; O -2.69 0.77 0.76; O 2.01 -0.75 -1.97; O -2.13 -2.14 -0.07; O 2.00 2.46 -0.32; O 0.12 -2.38 -2.13; Ga 2.38 1.23 -1.80; Ga 1.28 -1.01 2.79; In -2.91 1.03 -1.36", "H's_wavenumbers_cm⁻¹": [1403, 810, 679], "formation_energy_eV": {"r²SCAN": 3.49, "HSE06": 3.53, "DD-PBE0": 3.95, "HISS": 4.25, "HSE06, relaxed": 3.58}, "of_which_the_images'_correction_in_r²SCAN_eV": 0.1, "a_lower_form_one_hop_away": {"hop": "from H on metal to a hydroxyl", "barrier_in_r²SCAN_eV": 1.35, "formation_energy_eV": {"r²SCAN": 2.9, "HSE06": 2.97, "DD-PBE0": 3.43, "HISS": 4.0, "HSE06, relaxed": 3.04}}, "to_add_for_a_free_energy_eV": {"for its O, against 0.2 bar of O₂": {"100 °C": -0.4}, "for its H, against 0.05 bar of H₂": {"100 °C": 0.29}, "note": "Those two gases can't be in equilibrium together. In H₂, water sets a far lower potential for O, which wasn't calculated."}}, {"charge": "0", "starting_structures": "7, of which 5 gave electrons to the conduction band and 1 trapped their charge elsewhere in the film", "hydrogen_is": "H on metal", "hydrogen": [{"nearest_O_Å": 2.454, "its_metals": "Ga at 1.67 Å (4 O), Sn at 2.02 Å (5 O), In at 2.40 Å (4 O)", "Bader_charge_e": -0.5}], "trapped_electrons": {"of_the_highest_filled_level": "Sn with 5 O has 18% (and gains 0.43 e), In with 4 O has 16% (and gains 0.29 e)", "closest_of_those_metals": "Sn–In at 2.97 Å, against 4.84 in the perfect film"}, "from_the_chosen_site_Å": 0.49, "film's_change": {"furthest_move": "Sn by 2.16 Å", "move_over_0.5_Å": "3 Sn, 9 O and 4 In", "bonds_broken": "5 In–O, 2 Ga–O and 5 Sn–O", "bonds_made": "4 In–O, 2 Ga–O and 4 Sn–O"}, "trapped_electrons'_Kohn–Sham_level_eV": {"r²SCAN": -0.25, "HSE06": -0.8, "DD-PBE0": -1.61, "HISS": -1.42, "HSE06, relaxed": -0.93}, "formation_energy_eV": {"r²SCAN": 7.03, "HSE06": 6.95, "DD-PBE0": 7.02, "HISS": 7.51, "HSE06, relaxed": 6.96}}, {"charge": "−1", "starting_structures": "76, of which 48 gave electrons to the conduction band, 5 trapped their charge elsewhere in the film and 1 went to another place or bonding", "hydrogen_is": "H on metal", "hydrogen": [{"nearest_O_Å": 2.346, "its_metals": "In at 1.73 Å (4 O)", "Bader_charge_e": -0.36}], "trapped_electrons": {"of_the_highest_filled_level": "Ga with 4 O has 19% (and gains 0.62 e), Sn with 5 O has 15% (and gains 0.59 e)", "closest_of_those_metals": "Ga–Sn at 2.84 Å, against 3.40 in the perfect film"}, "from_the_chosen_site_Å": 2.24, "film's_change": {"furthest_move": "In by 0.54 Å", "move_over_0.5_Å": "1 In", "bonds_broken": "1 In–O"}, "atoms_within_3.5_Å_xyz": "H 0.00 0.00 0.00; In 1.30 -0.60 0.98; O -1.04 0.48 -2.05; O 1.23 -1.09 -2.27; O 0.84 0.59 2.61; O -2.20 -1.64 0.65; O 2.84 0.30 -0.37; In -2.19 -1.26 -1.45; O 0.89 2.80 0.54; In 1.92 2.20 -1.04; O 0.24 -2.00 2.50; Ga 0.74 -2.83 -1.41; Sn -0.73 -3.15 1.00; O -3.34 0.39 -0.60; Ga -2.54 1.60 -1.77; Sn -3.17 -0.03 1.48", "H's_wavenumbers_cm⁻¹": [1757, 580, 543], "trapped_electrons'_Kohn–Sham_level_eV": {"r²SCAN": -0.04, "HSE06": -0.58, "DD-PBE0": -1.37, "HISS": -1.13, "HSE06, relaxed": -0.66}, "formation_energy_eV": {"r²SCAN": 5.71, "HSE06": 5.42, "DD-PBE0": 5.09, "HISS": 5.56, "HSE06, relaxed": 5.34}, "of_which_the_images'_correction_in_r²SCAN_eV": 0.12, "to_add_for_a_free_energy_eV": {"for its O, against 0.2 bar of O₂": {"100 °C": -0.4}, "for its H, against 0.05 bar of H₂": {"100 °C": 0.29}, "note": "Those two gases can't be in equilibrium together. In H₂, water sets a far lower potential for O, which wasn't calculated."}}], "level_(+1/−1)_from_the_conduction_edge_eV": {"r²SCAN": 1.11, "HSE06": 0.94, "DD-PBE0": 0.57, "HISS": 0.65, "HSE06, relaxed": 0.88}, "that_level_with_the_lower_forms_one_hop_away_eV": {"r²SCAN": 1.4, "HSE06": 1.22, "DD-PBE0": 0.83, "HISS": 0.78, "HSE06, relaxed": 1.15}, "stable_charge_at_the_conduction_edge,_before_any_hop": {"r²SCAN": "+1", "HSE06": "+1", "DD-PBE0": "+1", "HISS": "+1", "HSE06, relaxed": "+1"}, "those_methods_agree_on_it": true, "formation_energy_of_this_site's_vacancy_with_no_H,_before_any_settling_elsewhere,_by_charge_eV": {"+2": {"r²SCAN": 3.87, "HSE06": 4.09, "DD-PBE0": 4.89, "HISS": 5.28, "HSE06, relaxed": 4.19}, "0": {"r²SCAN": 4.17, "HSE06": 3.98, "DD-PBE0": 4.04, "HISS": 4.51, "HSE06, relaxed": 3.96}}, "energy_of_filling_it_from_H₂,_for_each_H,_with_electrons_at_the_conduction_edge_eV": {"from charge 0 to +1": {"r²SCAN": -0.68, "HSE06": -0.44, "DD-PBE0": -0.09, "HISS": -0.26, "HSE06, relaxed": -0.38}, "from charge +2 to +1": {"r²SCAN": -0.38, "HSE06": -0.56, "DD-PBE0": -0.94, "HISS": -1.02, "HSE06, relaxed": -0.61}}, "notes": ["At charge 0, in r²SCAN, the highest filled level lies over the conduction edge or within 0.6 eV of it, so in a larger cell the band may take its electrons.", "At charge 0, the form given is a separate and much higher structure, and not the lowest charge's form with one electron fewer, so no level is taken from it.", "At charge −1, in r²SCAN, the highest filled level lies over the conduction edge or within 0.3 eV of it, so in a larger cell the band may take its electrons.", "At charge −1, a start whose charge was trapped further off, and so doesn't count as this defect's, lay 0.4 eV lower in the search."], "note_on_the_runs": "A run of rough relaxations has up to four, with the time of all and the steps of the longest.", "run_times": ["rough r²SCAN relaxations of a search, in our DFT code, 38 runs (152 atoms): 76 to 1,174 s each on 4 vCPUs (AMD EPYC, AMD EPYC 9755, Intel Xeon).", "relaxations with a learned potential, and not DFT, 2 runs (152 atoms): 8 s each on one shared H100.", "r²SCAN relaxation and single point, in our DFT code, 4 runs (152 atoms): 194 to 674 s each on 8 vCPUs (AMD EPYC, Intel Xeon).", "single points in HSE06, DD-PBE0, HISS, with the search for lower states, in our DFT code, 4 runs (152 atoms): 38 to 197 s each on one H100.", "HSE06 relaxation and single point, in our DFT code, 4 runs (152 atoms): 20 to 71 s each on one H100.", "r²SCAN force constants by finite differences, in our DFT code, 3 runs (152 atoms): 214 to 225 s each on 8 vCPUs (AMD EPYC 9755).", "the molecule O₂ in each method, in our DFT code (2 atoms): 188 s on 8 vCPUs (Intel Xeon).", "the molecule H₂ in each method, in our DFT code (2 atoms): 237 s on 8 vCPUs (Intel Xeon).", "single points in r²SCAN, HSE06, DD-PBE0, HISS, with the search for lower states, in our DFT code (152 atoms): 100 s on one H100.", "single points in HSE06, with the search for lower states, in our DFT code (152 atoms): 43 s on one H100."]}